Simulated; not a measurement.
{"stack_from_the_bottom_up": "Ru(0001) | about 10 Å of melt-quenched Ta | Ru(0001)", "subject": "The electrical resistance and the adhesion of a thin melt-quenched film between two conductors, as at the floor of a via in a chip's wiring.", "series": ["Conductors on both sides of about 10 Å of melt-quenched Ta (what changes is the conductor)", "Liners between two crystals of Ru(0001) (what changes is the liner, which is one sheet, a film of about 1 nm, or a few such films)"], "method": {"structure": "Plane-wave PAW r²SCAN in our DFT code, at 0 K, with a smooth cutoff centred on 450 eV and no spin–orbit coupling. The slab has 161 atoms and 76 Å², with vacuum beyond it and a dipole correction. Its crystals share one plane lattice, at which each bulk was relaxed along the normal. Each lead's outer planes keep that bulk's spacing, and the upper ones move as one block. The rest was relaxed with 12 k-points in the plane and 0.2 eV of Gaussian smearing, without spin.", "search": "The film's atoms were placed at random and heated to 4500 K between frozen leads, at a chosen density, on the learned potential PET-MAD-XS. It was cooled at once or within up to 7 ps (with every mass set to 40 u), and then briefly warmed to 700 K with the leads and its thickness free. Of 45 such quenches, PET-MAD picked the lowest that kept both leads whole and were nowhere much ordered, or else the least ordered. r²SCAN relaxed 3, which can order one further, and its lowest is given. So they're small samples of a very fast quench, chosen against order, and neither the film's lowest form nor a deposited film.", "resistance": "Landauer transmission at zero bias between two semi-infinite perfect crystals, from plane-wave PAW DFT in our DFT code, in r²SCAN, PBEsol and LAK (the meta-GGA of Lebeda, Aschebrock and Kümmel), all on one structure. The junction's potential comes from a slab of 293 atoms, with about 15 Å or more of each crystal, k-points that span 38 Å or more, a Gaussian smearing of 0.1 eV and no search for lower electronic states. Each crystal's potential comes from a bulk run of its own. The plane waves fade out smoothly around 450 eV in r²SCAN, 360 eV in PBEsol and 570 eV in LAK. The conductance per area, G, is averaged over the electrons' energies at 300 K, with the atoms at rest, and is summed over 74 inequivalent k-points in r²SCAN, on a fixed mesh of 12×12. With G₁ and G₂ the perfect crystals' ballistic conductances, the specific resistance is 1/G − (1/G₁ + 1/G₂)/2, a formula that takes the arriving electrons' directions to be randomised. 1 fΩ m² is 10⁻¹⁵ Ω m².", "adhesion": "The stack is parted at the weakest rigid cut that was found, which may run through the film, along one of its faces or just inside a lead. The rigid work of separation leaves each half's atoms as they were. The potentials ranked 63 partings, and r²SCAN their best 3. The relaxed work is the same cut's, and is lowered by any energy that the quenched film frees by rearranging, so that cut or another may relax to much less. The whole film is also parted rigidly from each lead, which strips off any of its light atoms that have bonded to that lead, and can leave one with no neighbour. Each half keeps the stack's plane lattice, and for the relaxed work was shaken and relaxed by r²SCAN, with no search for reconstructions. The energies are single points with 24 k-points and 0.15 eV of smearing, extrapolated to none, each with a search for lower electronic states, which tries other magnetic orders in r²SCAN only. PBEsol and RPBE use r²SCAN's structures, scaled evenly to their own mean volume of the two leads."}, "checks_and_errors": {"resistance": "This method missed its lab check. On sharp joins of 27 pairs of elemental metals, the main method differed from the resistances measured in cold, mostly sputtered multilayers by a factor of 1.8 on average, with 16 too high, and several off by over threefold. A magnet counted by a quarter of the sum of its two spins' resistances. Without the 4 pairs that mix most in those samples the mean factor was 1.6. Where two pairs' measurements differ by over 75%, it ordered them rightly 83% of the time. Through a layer of h-BN it was many orders of magnitude under the one measurement, whose transferred sheet may not have been in clean contact. We found no usable measurement for a conducting liner, a residue or a compound's join. As a second code, SIESTA with TBtrans repeated 88 of our smaller junctions in PBEsol, on the same structures and by the same formula. Of those, 53 had a liner or residue, and 81 were drawn at random. It gave no result on 2 more. It hadn't finished 2 more. Our DFT code's whole resistance differed from SIESTA's by a median 1.9%, and by at most 17%.", "adhesion": "Works of adhesion missed our lab check, on 12 similar pairs, nearly all with Cu. Clean cells at 0 K differed from the measurements, most of which were made hot, by 99% of their size on average (10 too high).", "our_tests_of_these_stacks": "In 12 stacks without a quenched film, longer leads with refined k-points moved the resistance by under 4%, but by 9% through graphene, and in eight denser k-points moved the work by under 1%. The other samples show how much the arrangement matters. No wider repeat or slower quench was tried.", "limits": "Each sample is one small periodic patch, whose atoms are at rest. Semilocal functionals can make an oxide or a nitride conduct too well."}, "layers_in_r²SCAN": {"lower Ru": {"crystal": "hcp", "surface_cells": 12, "principal_strains_in_the_plane_percent": [0.0, 0.0], "strain_along_the_normal_percent": 0.0}, "Ta": {"atoms": {"Ta": 41}, "atoms_per_nm2": 53.9, "range_of_their_heights_A": 8.2}, "upper Ru": {"crystal": "hcp", "surface_cells": 12, "principal_strains_in_the_plane_percent": [0.0, 0.0], "strain_along_the_normal_percent": 0.0, "least_angle_between_its_closest_rows_and_those_of_the_crystal_below_deg": 0}}, "resistance": {"by_method": {"r²SCAN": {"specific_resistance_fOhm_m2": 2.16, "conductance_per_fOhm_m2": 0.3635, "perfect_crystal's_ballistic_conductance_per_fOhm_m2": 1.69, "percent_of_channels_reflected": 78.5, "change_in_the_resistance_on_every_other_k_point_percent": 1.1}, "PBEsol": {"specific_resistance_fOhm_m2": 2.06, "conductance_per_fOhm_m2": 0.3774, "perfect_crystal's_ballistic_conductance_per_fOhm_m2": 1.68, "percent_of_channels_reflected": 77.6, "change_in_the_resistance_on_every_other_k_point_percent": 0.9}, "LAK": {"specific_resistance_fOhm_m2": 2.3, "conductance_per_fOhm_m2": 0.3462, "perfect_crystal's_ballistic_conductance_per_fOhm_m2": 1.7, "percent_of_channels_reflected": 79.6, "change_in_the_resistance_on_every_other_k_point_percent": 0.3}}, "range_across_methods_as_percent_of_their_mean": 11.3, "what_it_adds_to_a_via_of_10_by_10_nm_in_r²SCAN_ohm": 21.6}, "adhesion": {"the weakest cut": {"rigid_work_of_separation_J_m2": {"r²SCAN": 5.16, "PBEsol": 5.57, "RPBE": 4.35}, "relaxed_work_of_separation_J_m2": {"r²SCAN": 4.48, "PBEsol": 4.94, "RPBE": 3.74}, "where": "The cut leaves the film whole, and tears 12 Ru from the upper lead (whose planes have 12).", "work_functions_of_the_relaxed_faces_in_r²SCAN_eV": {"lower half": 4.61, "upper half": 5.03}}, "lower Ru | Ta": {"rigid_work_of_parting_the_whole_film_from_that_lead_J_m2": {"r²SCAN": 5.71, "PBEsol": 5.9, "RPBE": 4.93}}, "Ta | upper Ru": {"rigid_work_of_parting_the_whole_film_from_that_lead_J_m2": {"r²SCAN": 5.67, "PBEsol": 5.86, "RPBE": 4.89}}}, "other_samples": [{"r²SCAN_energy_over_the_given_form_J_m2": 0.168, "r²SCAN_specific_resistance_fOhm_m2": 2.08, "r²SCAN_rigid_work_of_separation_J_m2": 5.13, "r²SCAN_relaxed_work_of_separation_J_m2": 4.23, "notes": ["The film is disordered, apart from any layering.", "The cut leaves the film whole, and tears 12 Ru from the lower lead (whose planes have 12).", "As the halves relaxed, 24 of the film's 41 atoms moved by over 0.5 Å, and the furthest went 1.2 Å.", "On parting, 5 Ru of the leads moved by over 1 Å (up to 1.5), and the relaxed work includes whatever that rebuilding gains."]}, {"r²SCAN_energy_over_the_given_form_J_m2": 0.209, "r²SCAN_specific_resistance_fOhm_m2": 2.18, "r²SCAN_rigid_work_of_separation_J_m2": 4.96, "r²SCAN_relaxed_work_of_separation_J_m2": 4.16, "notes": ["The film is disordered, apart from any layering.", "The cut leaves the film whole, and tears 12 Ru from the lower lead (whose planes have 12).", "As the halves relaxed, 1 of the film's 41 atoms moved by over 0.5 Å, and the furthest went 1.2 Å.", "On parting, 5 Ru of the leads moved by over 1 Å (up to 1.3), and the relaxed work includes whatever that rebuilding gains."]}], "with_copper_for_comparison": {"Cu(111) | about 10 Å of melt-quenched Ta | Cu(111)": {"specific_resistance_fOhm_m2": {"r²SCAN": 2.3, "PBEsol": 2.09, "LAK": 2.57}, "rigid_work_of_separation_J_m2": {"r²SCAN": 2.92, "PBEsol": 3.07, "RPBE": 2.07}, "notes": ["The cut leaves the film whole, and tears 14 Cu from the upper lead (whose planes have 14)."]}}, "bonds_and_charges_in_r²SCAN": {"Ta": {"its_atoms": {"Ta": {"atoms": 41, "mean_bader_charge_e": 0.19}}, "their_neighbours": {"Ta-Ru": {"shortest_A": 2.59, "within_3.48_A": {"for_each_atom": 1.5, "mean_A": 2.79}}, "Ta-Ta": {"shortest_A": 2.64, "within_3.48_A": {"for_each_atom": 10.1, "mean_A": 2.98}}}, "the_leads'_atoms_that_it_touches_beyond_that_range": {"Ru": {"atoms": 24, "mean_bader_charge_e": -0.33}}}, "the leads' deeper relaxed planes": {"lower Ru": {"Ru": {"atoms": 24, "mean_bader_charge_e": 0.01}}, "upper Ru": {"Ru": {"atoms": 24, "mean_bader_charge_e": 0.01}}}, "net_bader_charge_e_per_nm2": {"lower Ru": -5.1, "Ta": 10.3, "upper Ru": -5.1}}, "notes": ["The film is disordered, apart from any layering: in its most ordered slice of 16 heavy atoms, the strongest Bragg peak off the normal has 0.77 of a lattice's amplitude, against 0.70 for random places.", "As the halves relaxed, 1 of the film's 41 atoms moved by over 0.5 Å, and the furthest went 0.6 Å.", "On parting, 2 Ru of the leads moved by over 1 Å (up to 1.1), and the relaxed work includes whatever that rebuilding gains.", "r²SCAN found moments of up to 0.6 μB in the lower half and 0.8 μB in the rigid lower half, counting the slab's far faces. The other methods' single points lost them, so those moments may be an artefact of r²SCAN."], "structure": {"about": "The relaxed slab. Its first 24 atoms and its next 24 are perfect crystal, which the lower and the upper lead continue.", "cell_A": [[9.3677, 0.0, 0.0], [-4.6838, 8.1127, 0.0], [0.0, 0.0, 43.0]], "atoms_A": [["Ru", 0.0, 0.0, 8.631], ["Ru", 0.0, 2.704, 8.631], ["Ru", 0.0, 5.408, 8.631], ["Ru", 4.684, 0.0, 8.631], ["Ru", 4.684, 2.704, 8.631], ["Ru", 4.684, 5.408, 8.631], ["Ru", -2.342, 6.761, 8.631], ["Ru", 2.342, 1.352, 8.631], ["Ru", 2.342, 4.056, 8.631], ["Ru", 2.342, 6.761, 8.631], ["Ru", 7.026, 1.352, 8.631], ["Ru", -2.342, 4.056, 8.631], ["Ru", -3.903, 6.761, 6.5], ["Ru", 0.781, 1.352, 6.5], ["Ru", 0.781, 4.056, 6.5], ["Ru", 0.781, 6.761, 6.5], ["Ru", 5.464, 1.352, 6.5], ["Ru", 5.464, 4.056, 6.5], ["Ru", -1.561, 5.408, 6.5], ["Ru", 3.123, 0.0, 6.5], ["Ru", 3.123, 2.704, 6.5], ["Ru", 3.123, 5.408, 6.5], ["Ru", 7.806, 0.0, 6.5], ["Ru", -1.561, 2.704, 6.5], ["Ru", 3.813, 7.57, 33.804], ["Ru", 3.813, 4.866, 33.804], ["Ru", 3.813, 2.162, 33.804], ["Ru", -0.871, 7.57, 33.804], ["Ru", -0.871, 4.866, 33.804], ["Ru", -0.871, 2.162, 33.804], ["Ru", 6.155, 0.81, 33.804], ["Ru", 1.471, 6.218, 33.804], ["Ru", 1.471, 3.514, 33.804], ["Ru", 1.471, 0.81, 33.804], ["Ru", -3.213, 6.218, 33.804], ["Ru", 6.155, 3.514, 33.804], ["Ru", 4.593, 6.218, 35.935], ["Ru", 4.593, 3.514, 35.935], ["Ru", 4.593, 0.81, 35.935], ["Ru", -0.091, 6.218, 35.935], ["Ru", -0.091, 3.514, 35.935], ["Ru", -0.091, 0.81, 35.935], ["Ru", 2.251, 7.57, 35.935], ["Ru", 2.251, 4.866, 35.935], ["Ru", 2.251, 2.162, 35.935], ["Ru", -2.432, 7.57, 35.935], ["Ru", -2.432, 4.866, 35.935], ["Ru", 6.935, 2.162, 35.935], ["Ru", 5.412, 6.739, 14.938], ["Ru", 0.724, 1.3, 14.973], ["Ru", 0.705, 3.905, 15.611], ["Ru", 0.783, 6.734, 15.003], ["Ru", 5.456, 1.29, 14.915], ["Ru", 5.454, 4.105, 15.136], ["Ru", -1.501, 5.406, 15.073], ["Ru", 3.153, 0.025, 15.093], ["Ru", 3.113, 2.754, 15.044], ["Ru", 3.073, 5.435, 15.025], ["Ru", 7.816, -0.003, 14.915], ["Ru", 7.773, 2.632, 14.994], ["Ru", 0.006, -0.007, 12.832], ["Ru", 0.009, 2.739, 12.945], ["Ru", 0.007, 5.381, 12.872], ["Ru", -0.014, 8.086, 12.848], ["Ru", 4.677, 2.727, 12.899], ["Ru", 4.663, 5.388, 12.88], ["Ru", -2.326, 6.762, 12.897], ["Ru", 2.348, 1.342, 12.906], ["Ru", 2.305, 4.053, 12.885], ["Ru", 2.313, 6.731, 12.842], ["Ru", 7.013, 1.358, 12.829], ["Ru", 7.002, 4.063, 12.923], ["Ru", -3.895, 6.75, 10.758], ["Ru", 0.782, 1.361, 10.761], ["Ru", 0.774, 4.045, 10.774], ["Ru", 0.77, 6.75, 10.743], ["Ru", 5.45, 1.36, 10.754], ["Ru", 5.469, 4.061, 10.767], ["Ru", -1.563, 5.4, 10.77], ["Ru", 3.116, 0.005, 10.762], ["Ru", 3.114, 2.707, 10.77], ["Ru", 3.119, 5.395, 10.751], ["Ru", 7.803, -0.003, 10.753], ["Ru", -1.559, 2.715, 10.761], ["Ru", 4.538, 6.204, 27.332], ["Ru", 4.628, 3.481, 27.424], ["Ru", 4.605, 0.861, 27.423], ["Ru", -0.143, 6.252, 27.287], ["Ru", -0.017, 3.493, 27.436], ["Ru", -0.023, 0.843, 27.45], ["Ru", 2.212, 7.624, 27.385], ["Ru", 2.289, 4.843, 27.53], ["Ru", 2.231, 2.151, 27.508], ["Ru", -2.4, 7.602, 27.517], ["Ru", -2.464, 4.795, 27.362], ["Ru", 7.107, 2.161, 26.792], ["Ru", 3.813, 7.56, 29.517], ["Ru", 3.837, 4.859, 29.578], ["Ru", 3.844, 2.169, 29.588], ["Ru", -0.849, 7.576, 29.563], ["Ru", -0.87, 4.886, 29.507], ["Ru", -0.914, 2.166, 29.492], ["Ru", 6.169, 0.836, 29.563], ["Ru", 1.445, 6.239, 29.535], ["Ru", 1.462, 3.524, 29.608], ["Ru", 1.463, 0.801, 29.607], ["Ru", -3.232, 6.199, 29.54], ["Ru", 6.167, 3.49, 29.568], ["Ru", 4.585, 6.223, 31.67], ["Ru", 4.603, 3.517, 31.693], ["Ru", 4.601, 0.807, 31.688], ["Ru", -0.1, 6.215, 31.669], ["Ru", -0.105, 3.515, 31.672], ["Ru", -0.104, 0.811, 31.673], ["Ru", 2.251, 7.575, 31.665], ["Ru", 2.248, 4.881, 31.68], ["Ru", 2.252, 2.162, 31.682], ["Ru", -2.434, 7.556, 31.679], ["Ru", -2.429, 4.861, 31.665], ["Ru", 6.945, 2.162, 31.664], ["Ta", -0.43, 8.092, 18.946], ["Ta", 5.423, 0.867, 21.634], ["Ta", -1.886, 7.882, 21.285], ["Ta", 1.004, 0.18, 19.22], ["Ta", 3.344, 2.325, 19.806], ["Ta", 2.63, 7.436, 19.607], ["Ta", 5.721, 3.476, 24.818], ["Ta", 2.662, 4.662, 20.83], ["Ta", -2.158, 5.139, 22.673], ["Ta", -3.114, 6.27, 25.319], ["Ta", -3.75, 8.036, 23.25], ["Ta", 5.347, 3.586, 21.557], ["Ta", 3.739, 7.933, 25.217], ["Ta", -0.483, 7.031, 23.554], ["Ta", 4.843, 2.499, 17.177], ["Ta", 2.123, 1.605, 17.191], ["Ta", 2.945, 3.597, 25.34], ["Ta", 4.092, 6.784, 17.19], ["Ta", 4.958, 6.433, 21.122], ["Ta", 7.675, 2.114, 23.256], ["Ta", -0.684, 1.449, 17.309], ["Ta", 0.349, 6.094, 20.885], ["Ta", 2.676, 4.378, 17.502], ["Ta", 2.94, 0.662, 25.298], ["Ta", 4.979, 4.778, 18.902], ["Ta", -2.447, 6.737, 17.153], ["Ta", 6.277, 0.119, 17.135], ["Ta", 3.103, 2.241, 22.886], ["Ta", 0.947, 4.34, 23.09], ["Ta", -1.936, 3.919, 17.26], ["Ta", 0.473, 3.457, 19.085], ["Ta", -0.933, 4.437, 25.178], ["Ta", 0.601, 2.145, 25.032], ["Ta", 0.265, 5.784, 17.54], ["Ta", -1.92, 5.309, 19.744], ["Ta", 6.739, 2.23, 19.433], ["Ta", 4.058, 5.268, 23.493], ["Ta", 2.46, 7.212, 22.627], ["Ta", 1.599, 6.052, 25.294], ["Ta", 0.439, 1.982, 21.389], ["Ta", 5.737, 0.733, 24.905]]}, "run_times": ["r²SCAN relaxation of a bulk crystal, in our DFT code (2 atoms): 7 s on 8 vCPUs (AMD EPYC).", "r²SCAN relaxation of the bulk crystals on their common plane lattice, in our DFT code (2 atoms): 12 s on 16 vCPUs (AMD EPYC).", "melting and quenching of the film with the learned potentials PET-MAD-XS and PET-MAD (161 atoms): 847 s on 16 vCPUs (Intel Xeon).", "r²SCAN relaxation of the stack, in our DFT code, 3 runs (161 atoms): 31 to 208 s each on one H200.", "r²SCAN single point, in our DFT code, 33 runs (48 to 161 atoms): 31 to 285 s each on one H200.", "search for the weakest rigid cut with the learned potentials PET-MAD-XS and PET-MAD, 3 runs (161 atoms): 80 to 109 s each on 16 vCPUs (AMD EPYC, Intel Xeon).", "r²SCAN relaxation of one of the parted halves, in our DFT code, 8 runs (48 to 113 atoms): 8 to 68 s each on one H200.", "PBEsol relaxation of a bulk crystal, in our DFT code (2 atoms): 10 s on 8 vCPUs (AMD EPYC).", "PBEsol single point, in our DFT code, 8 runs (48 to 161 atoms): 16 to 57 s each on one H200.", "RPBE relaxation of a bulk crystal, in our DFT code (2 atoms): 7 s on 8 vCPUs (AMD EPYC).", "RPBE single point, in our DFT code, 9 runs (48 to 161 atoms): 16 to 59 s each on one H200.", "PBEsol single point, in our DFT code (60 atoms): 652 s on 16 vCPUs (AMD EPYC).", "r²SCAN transmission in our DFT code, 3 runs (293 atoms): 178 to 183 s each on one H200.", "PBEsol transmission in our DFT code (293 atoms): 164 s on one H200.", "LAK transmission in our DFT code (293 atoms): 215 s on one H200."]}